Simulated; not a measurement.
{"formula": "Al17O21N3", "space_group": "P1", "property": "Seebeck coefficient against doping and temperature", "of": {"carriers": "electrons"}, "method": {"name": "Boltzmann equation at a constant relaxation time, on HSE06's bands with spin–orbit coupling, as our own script fitted them to its levels and r²SCAN's", "program": "The DFT code and BoltzTraP2 26.3.1", "known_error": "In our only tests with gaps over 1 eV in r²SCAN, on three oxides and TiCoSb, whose gaps reach 2.2 eV, it fell short of all 14 measured coefficients, typically by a third. Our checks add no k-points between the lines that a note describes, so a value can occasionally be off by several times what they show, above all where many bands cross near an edge, as in a supercell."}, "notes": ["Each mass is that of one parabolic band with as many electrons and the same conductivity or Seebeck coefficient.", "The values without an axis are for grains of all orientations side by side. In so low a symmetry the axes are the conductivity's principal ones, which are found anew at each doping and temperature.", "While one sign of carrier conducts, the coefficient depends on how the relaxation time changes with energy, and not on its length. The second set of values has scattering in proportion to the density of states, which in doped crystals missed measurements by more, nearly always falling short, and sometimes had the wrong sign.", "The highest power factor is sought among the dopings of 10¹⁷ to 10²¹ per cm³ that give the coefficient the carriers' own sign, and leave the Fermi level within 0.5 eV of the gap.", "Doping only moves the Fermi level in the static crystal's bands, which is crude at 10²¹ per cm³. Phonon drag and polarons are left out, and whether the crystal can be so doped or so heated isn't calculated.", "The remaining notes are on the crystal's structure and ground state.", "The gap in r²SCAN is typically 20 to 30% too narrow, by our tests."], "caution": "Some of these results are doubtful; see the notes after them.", "values": {"net_doping_per_cm3": [1e+18, 1e+19, 1e+20, 1e+21], "seebeck_coefficient_microvolt_per_K": {"300 K": [-370, -183, -54, null], "600 K": [-460, -266, -101, null], "900 K": [-514, -318, -140, null]}, "seebeck_coefficient_with_scattering_by_density_of_states_microvolt_per_K": {"300 K": [-325, -143, -33, null], "600 K": [-413, -221, -68, null], "900 K": [-464, -269, -99, null]}, "seebeck_coefficient_by_axis_microvolt_per_K": {"best conducting": {"300 K": [-370, -183, -54, null], "600 K": [-460, -266, -101, null], "900 K": [-514, -318, -140, null]}, "second": {"300 K": [-370, -183, -54, null], "600 K": [-460, -266, -101, null], "900 K": [-514, -318, -140, null]}, "third": {"300 K": [-370, -183, -54, null], "600 K": [-460, -266, -101, null], "900 K": [-514, -318, -140, null]}}, "conductivity_over_relaxation_time_1e18_per_ohm_m_s": {"300 K": [0.072, 0.72, 6.8, null], "600 K": [0.07, 0.7, 6.7, null], "900 K": [0.069, 0.68, 6.6, null]}, "conductivity_over_relaxation_time_by_axis_1e18_per_ohm_m_s": {"best conducting": {"300 K": [0.074, 0.74, 7.0, null], "600 K": [0.072, 0.72, 6.9, null], "900 K": [0.07, 0.7, 6.8, null]}, "second": {"300 K": [0.073, 0.72, 6.8, null], "600 K": [0.071, 0.7, 6.7, null], "900 K": [0.069, 0.69, 6.6, null]}, "third": {"300 K": [0.07, 0.7, 6.6, null], "600 K": [0.068, 0.68, 6.5, null], "900 K": [0.066, 0.66, 6.4, null]}}, "fermi_level_above_the_conduction_band_bottom_eV": {"300 K": [-0.04, 0.03, 0.2, null], "600 K": [-0.15, -0.02, 0.18, null], "900 K": [-0.27, -0.08, 0.16, null]}, "conductivity_mass_in_electron_masses": {"300 K": [0.39, 0.39, 0.41, null], "600 K": [0.4, 0.4, 0.42, null], "900 K": [0.41, 0.41, 0.43, null]}, "seebeck_mass_in_electron_masses": {"300 K": [0.38, 0.38, 0.39, null], "600 K": [0.39, 0.39, 0.39, null], "900 K": [0.39, 0.39, 0.4, null]}, "highest_power_factor_over_relaxation_time_1e10_W_per_m_K2_s": {"300 K": 2.6, "600 K": 7.1, "900 K": 13}, "doping_at_that_power_factor_per_cm3": {"300 K": 2e+19, "600 K": 6e+19, "900 K": 1e+20}, "seebeck_coefficient_at_that_power_factor_microvolt_per_K": {"300 K": -132, "600 K": -131, "900 K": -135}, "gap_of_these_bands_eV": 5.87}, "structure": {"cell": {"a": 5.656, "b": 7.923, "c": 9.643, "alpha": 66.24, "beta": 73, "gamma": 89.6}, "sites": [["Al", "1a", 0, 0, 0], ["Al", "1a", 0.0035, 0.9971, 0.5058], ["Al", "1a", 0.0824, 0.7012, 0.8335], ["Al", "1a", 0.1705, 0.1707, 0.6706], ["Al", "1a", 0.1809, 0.6571, 0.1637], ["Al", "1a", 0.2632, 0.6252, 0.5082], ["Al", "1a", 0.3358, 0.3366, 0.8489], ["Al", "1a", 0.3517, 0.3309, 0.3306], ["Al", "1a", 0.419, 0.0327, 0.1677], ["Al", "1a", 0.5026, 0.9963, 0.5072], ["Al", "1a", 0.5951, 0.9652, 0.8413], ["Al", "1a", 0.6521, 0.6619, 0.6833], ["Al", "1a", 0.6692, 0.6589, 0.1627], ["Al", "1a", 0.744, 0.3687, 0.505], ["Al", "1a", 0.8243, 0.3295, 0.8465], ["Al", "1a", 0.8287, 0.8228, 0.3447], ["Al", "1a", 0.9233, 0.294, 0.1779], ["O", "1a", 0.0096, 0.2475, 0.0021], ["O", "1a", 0.0145, 0.2391, 0.5029], ["O", "1a", 0.1456, 0.904, 0.1723], ["O", "1a", 0.1682, 0.4164, 0.1891], ["O", "1a", 0.1678, 0.4046, 0.6833], ["O", "1a", 0.1694, 0.9242, 0.6612], ["O", "1a", 0.3206, 0.089, 0.843], ["O", "1a", 0.3272, 0.0814, 0.3427], ["O", "1a", 0.338, 0.5754, 0.8327], ["O", "1a", 0.3429, 0.5828, 0.3256], ["O", "1a", 0.4944, 0.7577, 0.0202], ["O", "1a", 0.504, 0.2407, 0.9958], ["O", "1a", 0.6619, 0.4175, 0.6837], ["O", "1a", 0.6679, 0.4205, 0.1813], ["O", "1a", 0.6804, 0.9111, 0.6662], ["O", "1a", 0.6897, 0.9046, 0.1726], ["O", "1a", 0.8415, 0.0676, 0.3468], ["O", "1a", 0.8399, 0.5764, 0.8219], ["O", "1a", 0.8477, 0.5951, 0.326], ["O", "1a", 0.9982, 0.7589, 0.5003], ["O", "1a", 1.0001, 0.7455, 0.0138], ["N", "1a", 0.4823, 0.2355, 0.5063], ["N", "1a", 0.5239, 0.7585, 0.506], ["N", "1a", 0.8615, 0.0944, 0.8359]], "relaxed_in": "r²SCAN", "starting_structure": "a calculated one from the Materials Project"}, "ground_state": {"method": "r²SCAN", "program": "dft", "energy_above_hull_meV_per_atom": 52, "magnetic_order": "none"}, "notes_on_the_results": {"notes": ["The bands are r²SCAN's, corrected by a fit to HSE06's own levels at 37 k-points. Near the edges the fit misses a point that is left out of it by about 2 meV, on average.", "The bands have a gap of 5.87 eV, against a gap of 4.98 eV in r²SCAN with spin–orbit coupling.", "Within 0.3 eV of their bottom, the conduction bands have minima at Γ (one valley).", "The sums count the calculated bands' states within 1.2 eV of the band edges, with BoltzTraP2's limit on the Fermi function's argument (fd._FD_XMAX) set to 60. For the second set, our script finds the mean squared velocity at each energy in bins of 0.005 meV, on up to eight randomly shifted k-meshes.", "BoltzTraP2 interpolated the bands from 706 k-points that symmetry leaves distinct, and misses further points near the edges by about 1 meV. The crystal's lattice planes lie up to 8.4 Å apart, so each k-point near a band edge was put on a line of 16 across the zone, at right angles to those planes. As a check, the sums were repeated with lines of half as many, and with a Fourier series that is smoother from one line to the next, each time with other random shifts. That changes the given tables of Seebeck coefficients and conductivities by 1% or less, with a coefficient's size taken as at least 86 μV/K and at most 500.", "A null Seebeck coefficient at one doping is where the Fermi level would lie over 0.5 eV beyond the gap, which wasn't calculated."]}, "run_times": {"this_property": ["r²SCAN+SOC single point with band energies, 7 runs (41 atoms, 36 k-points): from 42 s (bands at 7 k-points) to 1.9 min (bands at 54 k-points) on 16 vCPUs (AMD EPYC), summing to 8.9 min.", "Gaussian-process model of a hybrid's correction to the bands, 3 runs: 1 to 2 s each on 4 vCPUs (Intel Xeon), summing to 4 s.", "HSE06+SOC single point with band energies, 4 runs (41 atoms, 12 k-points, light settings): from 1.9 min (bands at 6 k-points) to 2.6 min (bands at 9 k-points) on 32 vCPUs (AMD EPYC), summing to 9.0 min.", "r²SCAN+SOC single point with band energies, 7 runs (41 atoms, 36 k-points): from 3.5 min to 11 min (both of those: bands at 73 k-points) on 16 vCPUs (Intel Xeon), summing to 53 min.", "BoltzTraP2, band interpolation and Boltzmann transport, 3 runs (41 atoms, 20 bands): from 34 s to 40 s (both of those: 706 irreducible k-points) on 4 vCPUs, summing to 1.8 min.", "BoltzTraP2, band interpolation and search for valleys (41 atoms, 20 bands, 200 irreducible k-points): 7 s on 4 vCPUs (AMD EPYC).", "Together these used 21 vCPU-hours."]}}